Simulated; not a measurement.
{"formula": "NiPt9Ga2", "space_group": "P4/mmm", "property": "orbital make-up of the electronic states", "method": {"name": "r²SCAN, with Löwdin's projections of the states", "program": "our DFT code", "known_error": "In our tests on 61 crystals, our DFT code and VASP agreed within 0.05 eV on a centre and 1 point on a share nine times in ten, but another choice of orbitals often changes a share by 10 to 60% of itself, and typically moves a centre by 0.1 eV, or by 0.3 for an early metal's d and 0.7 for a metal's p."}, "notes": ["Our DFT code projects the states on free atoms' orbitals, made orthogonal by Löwdin's method, and our own script averages over energy, so counts and shares are approximate.", "A shell's centre is the mean energy of the middle 80% of its filled states, over all its element's atoms, and its marks are the means around their 10% and 90% points. Its count includes its share of the bonds, so a formally empty shell has one too.", "Energies are from the Fermi level, and states are counted down to −12 eV, or −17 for Ga 4s and Ga 4p. A shell may have gaps between its marks, so its centre is a mean and needn't be a level. Weight in a distant band can pull a mark far out, and the centre too.", "Densities of states are of both spins, and are converged to about 5%, except beside narrow peaks and in dips. Those at the Fermi level are averaged over about 0.1 eV, so beside a steep edge they take in its tail.", "The rest of the states lies in shells that aren't named, such as most elements' outer s, or in no orbital, as between the atoms. Most metals' empty p shells aren't projected on, so their neighbours' counts and shares take in part of that weight.", "These states are calculated without spin–orbit coupling, which would split Pt 5d.", "The remaining notes are on the crystal's structure and ground state.", "r²SCAN can give a metal moments that are too large, or that the real one lacks, and can choose the wrong order."], "caution": "The crystal's structure or ground state is in some doubt; see the notes after the results.", "values": {"filled_shells": {"Ni 3d": {"electrons_per_atom": 8.7, "centre_eV": -2.24, "lower_mark_eV": -4.4, "upper_mark_eV": -0.5}, "Pt 5d": {"electrons_per_atom": 8.9, "centre_eV": -3.53, "lower_mark_eV": -6.1, "upper_mark_eV": -1.0}, "Ga 4s": {"electrons_per_atom": 1.2, "centre_eV": -7.12, "lower_mark_eV": -9.9, "upper_mark_eV": -0.8}, "Ga 4p": {"electrons_per_atom": 2.1, "centre_eV": -5.07, "lower_mark_eV": -8.0, "upper_mark_eV": -1.8}}, "states_at_the_fermi_level_per_eV_per_atom": 0.86, "mean_states_per_eV_per_atom_in_ranges_from_the_fermi_level": {"−1.5 to 0 eV": 0.97, "−0.3 to 0 eV": 0.81, "0 to 0.3 eV": 0.86, "0 to 1.5 eV": 0.38}, "shares_at_the_fermi_level_percent": {"Pt 5d": 76, "Ni 3d": 13, "Ga 4p": 2, "Ga 4s": 2, "the rest": 7}, "states_at_the_fermi_level_per_eV_per_atom_of_its_element": {"Ni 3d": 1.31, "Pt 5d": 0.87, "Ga 4s": 0.11, "Ga 4p": 0.11}}, "structure": {"cell": {"a": 3.897, "c": 11.654}, "sites": [["Ni", "1a", 0, 0, 0], ["Pt", "1c", 0.5, 0.5, 0], ["Pt", "2e", 0, 0.5, 0.5], ["Pt", "2h", 0.5, 0.5, 0.3321], ["Pt", "4i", 0, 0.5, 0.1639], ["Ga", "2g", 0, 0, 0.3314]], "relaxed_in": "r²SCAN", "starting_structure": "a calculated one from the Alexandria database"}, "ground_state": {"method": "r²SCAN", "program": "our DFT code", "energy_above_hull_meV_per_atom": 40, "magnetic_order": "antiferromagnetic"}, "notes_on_the_results": {"notes": ["Within 1.5 eV of the Fermi level the density of states, per eV and atom and averaged over about 0.1 eV, is highest (1.41) at the lower end of that range. Within 1.5 eV of the Fermi level it is lowest (0.073) at +1.10 eV.", "The remaining notes are on the crystal's structure and ground state.", "In its magnetic order, a distortion strains the crystal by up to 0.3% and shifts atoms by up to 0.02 Å, which is averaged out in the structure that is given."]}, "run_times": {"this_property": ["Our DFT code, r²SCAN single point with density of states (24 atoms, 135 k-points, 918-point k-mesh for the density of states, spin-polarised): 5.0 min on 16 vCPUs (AMD EPYC)."]}}